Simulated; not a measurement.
{"formula": "BaHf(PO4)2", "space_group": "P-3m1", "property": "point defect", "of": {"defect": "Cl on O's site", "site": ["O", "2d", "1/3", "2/3", 0.0559]}, "method": {"name": "r²SCAN supercell at one k-point, searched from several starting structures in PBEsol, corrected for its size, and set against HSE06's band edges", "program": "VASP 6.6.1, with our DFT code for the band edges and the permittivity, and pydefect 0.10.1 for the correction"}, "notes": ["Charges from +1 to −1 were calculated, in a supercell of 96 atoms whose images lie 10.5 Å apart. There, at one mean-value k-point, away from Γ, VASP relaxed twelve defect structures with PBEsol, and then, with r²SCAN, the best at each charge that the defect held. A relaxation stops, often at its first step in the second functional, once it is predicted to gain under 4 meV more in the first or 8 meV in the second, and that gain is counted. One that runs out of steps may have up to 50 meV left. The size correction (after Kumagai and Oba) uses a static permittivity of 8.9 to 13.9 by axis. Of two sites it is on the one that is lowest at a charge of +1, by 1.02 eV in PBEsol. Its other charges were started only there, and on another site its levels may differ.", "The band edges are HSE06's, by our DFT code, 6.3 eV apart. Aligned by the mean electrostatic potential, HSE06's valence-band top lies 0.80 eV below r²SCAN's, and its conduction-band bottom 0.38 eV above r²SCAN's, whose gap is 5.08 eV with the supercell's settings. These values leave out spin–orbit coupling, which narrows the ground state's gap by 0.02 eV. Unless it is said below, a deep level stays put while those edges move, so its depth changes by that edge's shift.", "Only the nearest neighbours are listed, so longer bonds may be left out.", "The remaining notes are on the crystal's structure and ground state.", "The gap in r²SCAN is typically 20 to 30% too narrow, by our tests."], "caution": "Some of these results are doubtful; see the notes after them.", "values": {"stable_charges": null, "transition_levels": null, "formation_energy_with_fermi_level_at_valence_band_top_eV": null, "formation_energy_with_fermi_level_in_mid_gap_eV": null}, "structure": {"cell": {"a": 5.263, "c": 7.517}, "sites": [["Ba", "1a", 0, 0, 0], ["Hf", "1b", 0, 0, 0.5], ["P", "2d", "1/3", "2/3", 0.256], ["O", "2d", "1/3", "2/3", 0.0559], ["O", "6i", 0.1752, 0.8248, 0.3292]], "relaxed_in": "r²SCAN", "starting_structure": "a calculated one from the Materials Cloud three-dimensional crystals database, as copied in the data set Massive Atomic Diversity"}, "ground_state": {"method": "r²SCAN", "program": "our DFT code", "energy_above_hull_meV_per_atom": 8, "magnetic_order": "none"}, "notes_on_the_results": {"notes": ["The defect's levels aren't settled, since the perfect crystal itself gains by the distortion that the defect sets off.", "What follows is what came out all the same, and none of it is settled. Started from the distortion around one of the defect's states, the perfect supercell falls by 0.17 eV in PBEsol, and each state's energy may hold a gain of that kind. As the Fermi level rises through the gap, the defect's charge goes from +1 to −1. (+1/−1) lies 4.10 eV above the valence-band top and 2.16 eV below the conduction-band bottom. It takes more than one electron at once (negative U), and there the charge 0 lies 0.48 eV higher.", "At a charge of +1, it has 1 P at 2.07 Å, where O had 1 P at 1.50 Å, and lies 0.4 Å off the site. At a charge of −1, it has 11 O at 3.09 to 3.59 Å, 4 P at 3.12 to 3.31 Å and 3 Ba at 3.15 to 3.19 Å, where O had 1 P at 1.50 Å, 5 O at 2.51 to 3.15 Å and 3 Ba at 3.07 Å, and lies 1.4 Å off the site, and one O atom has moved 1.1 Å away from the defect's site.", "Formation energy, not settled: 0.84 eV with the Fermi level in mid-gap (−2.29 eV at the valence-band top and −0.35 eV at the conduction-band bottom), under the conditions of growth that favour the defect most, with chemical potentials, counted from the elements at 0 K, of −2.07 eV for Cl and −3.40 eV for O, in equilibrium with elemental P, solid BaHf₄(PO₄)₆ (structure by analogy), solid BaCl₂ from the Materials Project and solid Ba₂P₂O₇ from the Materials Project. Where the energy is below zero, the defect would form until it had moved the Fermi level.", "At a charge of −1 the defect can capture a hole from the valence-band top, which frees 3.62 eV. Its luminescence isn't settled, since its levels aren't, so these numbers are only for information. The atoms then move, by 5.1 amu^½ Å in mass-weighted distance, and give 1.81 eV to phonons, so the emission peaks at 1.81 eV. Of that relaxation, 0.41 eV is the correction for the cell's size, mostly for the ions' polarisation beyond it. The motion and its forces are only those within the cell. By the forces that set off that motion, the phonons' mean energy is 64 meV, and so the Huang–Rhys factor is 28. That makes the band 0.80 eV wide at half its height in the cold, and 0.87 eV at 300 K. The two states' parabolas cross 0.45 eV up, which is the classical barrier to capture without light. Any error in HSE06's gap passes into these energies. This capture is at the level (0/−1), 3.62 eV above the valence-band top and 2.64 eV below the conduction-band bottom. That isn't among the levels above, since the state at a charge of 0 misses being stable by 0.48 eV where it comes nearest. In that state, with one unpaired electron and 64% of the atoms' spin on one P and one Cl, it has 1 P at 2.71 Å, 8 O at 3.17 to 3.26 Å and 3 Ba at 3.18 to 3.22 Å, where O had 1 P at 1.50 Å, 5 O at 2.51 to 3.15 Å and 3 Ba at 3.07 Å, and lies 1.0 Å off the site, and one O atom has moved 0.8 Å away from the defect's site.", "The remaining notes are on the crystal's structure and ground state.", "The crystal lies 8 meV per atom above another structure of this formula, one from the Materials Project in space group C2/m."], "on_the_method": {"known_error": "Twenty donors' levels were 0.15 eV from measured ones on average, but the seven deeper than 0.1 eV were 0.4 off and the worst 1.4; formation energies were 0.5 eV off for Schottky and Frenkel pairs, nearly all in halides, and a like calculation of neutral oxygen vacancies was 0.8 eV off."}}, "run_times": {"this_property": ["Our DFT code, r²SCAN single point (12 atoms, 75 k-points): 4 s on 4 vCPUs (AMD EPYC).", "Our DFT code, HSE06 single point with band energies (12 atoms, 36 k-points, bands at 1 k-point): 23 s on 16 vCPUs (AMD EPYC).", "Our DFT code, r²SCAN single point with band energies (12 atoms, 144 k-points, bands at 4 k-points): 5 s on 4 vCPUs (AMD EPYC).", "Our DFT code, r²SCAN DFPT Γ-point phonons, permittivity and Born charges with their ground state (12 atoms, 75 k-points, further k-points of its own for the field's response): 17 s on 16 vCPUs (AMD EPYC).", "pydefect, finite-size charge corrections, 12 runs: 2 to 3 s each on 4 vCPUs, summing to 28 s.", "Its runs, timed or not, include those on the perfect crystal, and any on an element, but not those behind its hull of competing phases."]}}